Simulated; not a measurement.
{"material": "amorphous Ca₂Ga₂O₅ on 4H-SiC", "family": "amorphous insulators on GaN and silicon carbide", "design": {"channel": "4H-SiC", "host": "Ca", "guest": "Ga", "share": 0.5, "nitrogen": 0}, "what": "one periodic stack of amorphous Ca₂Ga₂O₅ and 4H-SiC(0001), with two interfaces", "formula": "Ca24Ga24C120H24O72Si120", "method": "Quenched from the melt with the learned potential PET-MAD, and partly relaxed in r²SCAN with the channel's inner planes held. The barriers use this stack's line-up, HSE06 edges for the channel, and dielectric-dependent PBE0 edges for the vibrating glass. The channel is two mirrored halves, whose backs are capped with hydrogen and face each other across a gap.", "check_against_measurements": {"summary": "Barriers for holes were compared with 18 photoemission values from three groups, mostly of simple oxides on GaN. A change of insulator within one group's values was 0.63 eV off, against 1.03 eV for predicting no change, but among the metal oxides alone it was hardly better than predicting no change. Barriers for electrons failed the same check (1.6 eV off, no better than no change), and oxynitrides, the interface's own dipole and the other properties are unchecked.", "properties": {"barrier for holes": {"bar": "missed, with an error in a change of 0.63 eV, where 0.5 was allowed and predicting no change gives 1.03", "least_change_taken_as_resolved": "0.65 eV"}}, "failed": {"barrier for electrons": "an error in a change of 1.63 eV, against a bar of 0.50 and 1.60 for predicting no change"}}, "known_limit": "Against 12 measured cases on GaN and SiC, ten of this method's conduction edges were within about 0.8 eV, as often high as low. MgO's was about 3 eV too low, and that of an oxide of Al and Ti 1.5 eV too high. So a change in the barrier for electrons between insulators was no better than predicting none.", "caveats": ["By our own rule, a cell is partly crystallised if its cations' strongest Bragg peak is over half a perfect crystal's. Glassy ones have 0.15 to 0.4 of it, and some lie between.", "The hybrid's gaps of these glasses can miss those of real films by about 2 eV either way. Silica's is 9.9 eV against a measured 8.9 (Afanas'ev and Stesmans, 2000), and MgO's barriers on GaN are 2.3 eV for holes and 0.1 for electrons, against a measured 1.2 and 2.8 (Supardan and colleagues, 2019)."], "quench_ps": 13.8, "partly_crystallised": false, "strongest_bragg_peak_of_the_cations": 0.247, "barriers_ev": {"electrons": -0.825, "holes": 3.007}, "r2scan_gap_at_one_k_point_ev": 1.633, "largest_force_left_ev_angstrom": 0.13, "structure_from_learned_potential": {"lattice_angstrom": [[9.228, 5.328, 0.0], [-9.228, 5.328, 0.0], [0.0, 0.0, 47.401]], "sites_fractional": [["Si", 0.0013, 0.503, 0.5774], ["Si", 0.1687, 0.8346, 0.5778], ["Si", 0.003, 0.004, 0.5779], ["Si", 0.1674, 0.3356, 0.5779], ["Si", 0.3345, 0.6667, 0.5769], ["Si", 0.3351, 0.1664, 0.5806], ["Si", 0.5058, 0.5032, 0.5791], ["Si", 0.6696, 0.8378, 0.5763], ["Si", 0.4991, 0.9972, 0.5794], ["Si", 0.6672, 0.3334, 0.5798], ["Si", 0.8377, 0.6774, 0.5782], ["Si", 0.8331, 0.1682, 0.5786], ["C", 0.1671, 0.6677, 0.5644], ["C", 0.3343, 0.0013, 0.5655], ["C", 0.1702, 0.1699, 0.5656], ["C", 0.3361, 0.5001, 0.5651], ["C", 0.5006, 0.8334, 0.5642], ["C", 0.5007, 0.3333, 0.5658], ["C", 0.6691, 0.6697, 0.5644], ["C", 0.837, 0.0046, 0.5643], ["C", 0.6664, 0.1666, 0.5656], ["C", 0.8346, 0.5047, 0.5662], ["C", 0.0044, 0.8379, 0.5644], ["C", 0.0004, 0.3358, 0.5649], ["Si", 0.1665, 0.6668, 0.5247], ["Si", 0.3336, 0.0008, 0.5256], ["Si", 0.1677, 0.1672, 0.5255], ["Si", 0.334, 0.4997, 0.5252], ["Si", 0.5, 0.8336, 0.5248], ["Si", 0.4997, 0.3327, 0.5259], ["Si", 0.6668, 0.6667, 0.5249], ["Si", 0.834, 0.0011, 0.5249], ["Si", 0.6662, 0.1664, 0.5257], ["Si", 0.8332, 0.5007, 0.5256], ["Si", 0.0007, 0.8341, 0.5249], ["Si", 0.9998, 0.3336, 0.525], ["C", 0.1667, 0.5, 0.5119], ["C", 0.3333, 0.8333, 0.5119], ["C", 0.1667, 1.0, 0.5119], ["C", 0.3333, 0.3333, 0.5119], ["C", 0.5, 0.6667, 0.5119], ["C", 0.5, 0.1667, 0.5119], ["C", 0.6667, 0.5, 0.5119], ["C", 0.8333, 0.8333, 0.5119], ["C", 0.6667, 1.0, 0.5119], ["C", 0.8333, 0.3333, 0.5119], ["C", 0.0, 0.6667, 0.5119], ["C", 0.0, 0.1667, 0.5119], ["Si", 0.1667, 0.5, 0.4719], ["Si", 0.3333, 0.8333, 0.4719], ["Si", 0.1667, 1.0, 0.4719], ["Si", 0.3333, 0.3333, 0.4719], ["Si", 0.5, 0.6667, 0.4719], ["Si", 0.5, 0.1667, 0.4719], ["Si", 0.6667, 0.5, 0.4719], ["Si", 0.8333, 0.8333, 0.4719], ["Si", 0.6667, 1.0, 0.4719], ["Si", 0.8333, 0.3333, 0.4719], ["Si", 0.0, 0.6667, 0.4719], ["Si", 0.0, 0.1667, 0.4719], ["C", 0.1667, 0.6667, 0.4586], ["C", 0.3333, 0.0, 0.4586], ["C", 0.1667, 0.1667, 0.4586], ["C", 0.3333, 0.5, 0.4586], ["C", 0.5, 0.8333, 0.4586], ["C", 0.5, 0.3333, 0.4586], ["C", 0.6667, 0.6667, 0.4586], ["C", 0.8333, 0.0, 0.4586], ["C", 0.6667, 0.1667, 0.4586], ["C", 0.8333, 0.5, 0.4586], ["C", 0.0, 0.8333, 0.4586], ["C", 0.0, 0.3333, 0.4586], ["Si", 0.1667, 0.6667, 0.4188], ["Si", 0.3333, 0.0, 0.4188], ["Si", 0.1667, 0.1667, 0.4188], ["Si", 0.3333, 0.5, 0.4188], ["Si", 0.5, 0.8333, 0.4188], ["Si", 0.5, 0.3333, 0.4188], ["Si", 0.6667, 0.6667, 0.4188], ["Si", 0.8333, 0.0, 0.4188], ["Si", 0.6667, 0.1667, 0.4188], ["Si", 0.8333, 0.5, 0.4188], ["Si", 0.0, 0.8333, 0.4188], ["Si", 0.0, 0.3333, 0.4188], ["C", 1.0, 0.5, 0.4056], ["C", 0.1667, 0.8333, 0.4056], ["C", 0.0, 0.0, 0.4056], ["C", 0.1667, 0.3333, 0.4056], ["C", 0.3333, 0.6667, 0.4056], ["C", 0.3333, 0.1667, 0.4056], ["C", 0.5, 0.5, 0.4056], ["C", 0.6667, 0.8333, 0.4056], ["C", 0.5, 1.0, 0.4056], ["C", 0.6667, 0.3333, 0.4056], ["C", 0.8333, 0.6667, 0.4056], ["C", 0.8333, 0.1667, 0.4056], ["Si", 1.0, 0.5, 0.3657], ["Si", 0.1667, 0.8333, 0.3657], ["Si", 0.0, 0.0, 0.3657], ["Si", 0.1667, 0.3333, 0.3657], ["Si", 0.3333, 0.6667, 0.3657], ["Si", 0.3333, 0.1667, 0.3657], ["Si", 0.5, 0.5, 0.3657], ["Si", 0.6667, 0.8333, 0.3657], ["Si", 0.5, 1.0, 0.3657], ["Si", 0.6667, 0.3333, 0.3657], ["Si", 0.8333, 0.6667, 0.3657], ["Si", 0.8333, 0.1667, 0.3657], ["C", 0.1667, 0.6667, 0.3524], ["C", 0.3333, 0.0, 0.3524], ["C", 0.1667, 0.1667, 0.3524], ["C", 0.3333, 0.5, 0.3524], ["C", 0.5, 0.8333, 0.3524], ["C", 0.5, 0.3333, 0.3524], ["C", 0.6667, 0.6667, 0.3524], ["C", 0.8333, 0.0, 0.3524], ["C", 0.6667, 0.1667, 0.3524], ["C", 0.8333, 0.5, 0.3524], ["C", 0.0, 0.8333, 0.3524], ["C", 0.0, 0.3333, 0.3524], ["H", 0.1667, 0.6667, 0.3298], ["H", 0.3333, 0.0, 0.3298], ["H", 0.1667, 0.1667, 0.3298], ["H", 0.3333, 0.5, 0.3298], ["H", 0.5, 0.8333, 0.3298], ["H", 0.5, 0.3333, 0.3298], ["H", 0.6667, 0.6667, 0.3298], ["H", 0.8333, 0.0, 0.3298], ["H", 0.6667, 0.1667, 0.3298], ["H", 0.8333, 0.5, 0.3298], ["H", 0.0, 0.8333, 0.3298], ["H", 0.0, 0.3333, 0.3298], ["Si", 0.9998, 0.4992, 0.0009], ["Si", 0.1638, 0.834, 0.0008], ["Si", 0.9998, 0.003, 0.001], ["Si", 0.1713, 0.3376, 0.0006], ["Si", 0.3338, 0.6693, 0.9997], ["Si", 0.3338, 0.1718, 0.9986], ["Si", 0.5008, 0.5012, 0.9999], ["Si", 0.6696, 0.8347, 0.999], ["Si", 0.4997, 0.0001, 0.0], ["Si", 0.6643, 0.3322, 0.9995], ["Si", 0.8362, 0.6618, 0.9975], ["Si", 0.8363, 0.1662, 0.9999], ["C", 0.1674, 0.6683, 0.0134], ["C", 0.3332, 0.0028, 0.0125], ["C", 0.1685, 0.1692, 0.0135], ["C", 0.336, 0.5048, 0.0135], ["C", 0.5018, 0.834, 0.0128], ["C", 0.499, 0.3341, 0.0133], ["C", 0.6706, 0.6676, 0.0117], ["C", 0.8321, 0.9998, 0.0138], ["C", 0.6677, 0.166, 0.0126], ["C", 0.8327, 0.4981, 0.0134], ["C", 0.9976, 0.8324, 0.0128], ["C", 0.0016, 0.333, 0.0133], ["Si", 0.167, 0.667, 0.0532], ["Si", 0.3334, 0.001, 0.0528], ["Si", 0.1675, 0.1673, 0.0531], ["Si", 0.3339, 0.5011, 0.0531], ["Si", 0.5005, 0.8334, 0.0529], ["Si", 0.4995, 0.3333, 0.0529], ["Si", 0.6678, 0.6669, 0.0523], ["Si", 0.8327, 0.9998, 0.0533], ["Si", 0.6669, 0.1665, 0.0528], ["Si", 0.8329, 0.4999, 0.0529], ["Si", 0.999, 0.8325, 0.0528], ["Si", 0.0, 0.3329, 0.0531], ["C", 0.1667, 0.5, 0.0663], ["C", 0.3333, 0.8333, 0.0663], ["C", 0.1667, 1.0, 0.0663], ["C", 0.3333, 0.3333, 0.0663], ["C", 0.5, 0.6667, 0.0663], ["C", 0.5, 0.1667, 0.0663], ["C", 0.6667, 0.5, 0.0663], ["C", 0.8333, 0.8333, 0.0663], ["C", 0.6667, 1.0, 0.0663], ["C", 0.8333, 0.3333, 0.0663], ["C", 0.0, 0.6667, 0.0663], ["C", 0.0, 0.1667, 0.0663], ["Si", 0.1667, 0.5, 0.1062], ["Si", 0.3333, 0.8333, 0.1062], ["Si", 0.1667, 1.0, 0.1062], ["Si", 0.3333, 0.3333, 0.1062], ["Si", 0.5, 0.6667, 0.1062], ["Si", 0.5, 0.1667, 0.1062], ["Si", 0.6667, 0.5, 0.1062], ["Si", 0.8333, 0.8333, 0.1062], ["Si", 0.6667, 1.0, 0.1062], ["Si", 0.8333, 0.3333, 0.1062], ["Si", 0.0, 0.6667, 0.1062], ["Si", 0.0, 0.1667, 0.1062], ["C", 0.1667, 0.6667, 0.1195], ["C", 0.3333, 0.0, 0.1195], ["C", 0.1667, 0.1667, 0.1195], ["C", 0.3333, 0.5, 0.1195], ["C", 0.5, 0.8333, 0.1195], ["C", 0.5, 0.3333, 0.1195], ["C", 0.6667, 0.6667, 0.1195], ["C", 0.8333, 0.0, 0.1195], ["C", 0.6667, 0.1667, 0.1195], ["C", 0.8333, 0.5, 0.1195], ["C", 0.0, 0.8333, 0.1195], ["C", 0.0, 0.3333, 0.1195], ["Si", 0.1667, 0.6667, 0.1594], ["Si", 0.3333, 0.0, 0.1594], ["Si", 0.1667, 0.1667, 0.1594], ["Si", 0.3333, 0.5, 0.1594], ["Si", 0.5, 0.8333, 0.1594], ["Si", 0.5, 0.3333, 0.1594], ["Si", 0.6667, 0.6667, 0.1594], ["Si", 0.8333, 0.0, 0.1594], ["Si", 0.6667, 0.1667, 0.1594], ["Si", 0.8333, 0.5, 0.1594], ["Si", 0.0, 0.8333, 0.1594], ["Si", 0.0, 0.3333, 0.1594], ["C", 1.0, 0.5, 0.1725], ["C", 0.1667, 0.8333, 0.1725], ["C", 0.0, 0.0, 0.1725], ["C", 0.1667, 0.3333, 0.1725], ["C", 0.3333, 0.6667, 0.1725], ["C", 0.3333, 0.1667, 0.1725], ["C", 0.5, 0.5, 0.1725], ["C", 0.6667, 0.8333, 0.1725], ["C", 0.5, 1.0, 0.1725], ["C", 0.6667, 0.3333, 0.1725], ["C", 0.8333, 0.6667, 0.1725], ["C", 0.8333, 0.1667, 0.1725], ["Si", 1.0, 0.5, 0.2125], ["Si", 0.1667, 0.8333, 0.2125], ["Si", 0.0, 0.0, 0.2125], ["Si", 0.1667, 0.3333, 0.2125], ["Si", 0.3333, 0.6667, 0.2125], ["Si", 0.3333, 0.1667, 0.2125], ["Si", 0.5, 0.5, 0.2125], ["Si", 0.6667, 0.8333, 0.2125], ["Si", 0.5, 1.0, 0.2125], ["Si", 0.6667, 0.3333, 0.2125], ["Si", 0.8333, 0.6667, 0.2125], ["Si", 0.8333, 0.1667, 0.2125], ["C", 0.1667, 0.6667, 0.2258], ["C", 0.3333, 0.0, 0.2258], ["C", 0.1667, 0.1667, 0.2258], ["C", 0.3333, 0.5, 0.2258], ["C", 0.5, 0.8333, 0.2258], ["C", 0.5, 0.3333, 0.2258], ["C", 0.6667, 0.6667, 0.2258], ["C", 0.8333, 0.0, 0.2258], ["C", 0.6667, 0.1667, 0.2258], ["C", 0.8333, 0.5, 0.2258], ["C", 0.0, 0.8333, 0.2258], ["C", 0.0, 0.3333, 0.2258], ["H", 0.1667, 0.6667, 0.2484], ["H", 0.3333, 0.0, 0.2484], ["H", 0.1667, 0.1667, 0.2484], ["H", 0.3333, 0.5, 0.2484], ["H", 0.5, 0.8333, 0.2484], ["H", 0.5, 0.3333, 0.2484], ["H", 0.6667, 0.6667, 0.2484], ["H", 0.8333, 0.0, 0.2484], ["H", 0.6667, 0.1667, 0.2484], ["H", 0.8333, 0.5, 0.2484], ["H", 0.0, 0.8333, 0.2484], ["H", 0.0, 0.3333, 0.2484], ["O", 0.106, 0.5819, 0.9146], ["Ga", 0.1721, 0.6709, 0.6303], ["Ga", 0.8104, 0.0567, 0.8128], ["Ga", 0.624, 0.0096, 0.7047], ["Ca", 0.5265, 0.5227, 0.7029], ["O", 0.4912, 0.9821, 0.613], ["O", 0.6811, 0.7257, 0.8835], ["O", 0.7417, 0.9055, 0.8375], ["Ga", 0.49, 0.325, 0.7673], ["O", 0.3992, 0.7105, 0.8905], ["O", 0.1576, 0.3368, 0.613], ["Ca", 0.9851, 0.4418, 0.7463], ["O", 0.16, 0.2208, 0.9165], ["O", 0.3025, 0.8966, 0.9137], ["Ga", 0.6904, 0.7005, 0.844], ["Ca", 0.51, 0.813, 0.6417], ["Ca", 0.736, 0.4017, 0.8084], ["O", 0.0556, 0.7586, 0.7303], ["O", 0.8424, 0.1589, 0.9648], ["Ga", 0.3134, 0.3283, 0.9418], ["O", 0.9524, 0.9279, 0.7623], ["O", 0.6765, 0.841, 0.9638], ["O", 0.7828, 0.6995, 0.7129], ["O", 0.327, 0.181, 0.9635], ["O", 0.3386, 0.0496, 0.6802], ["Ca", 0.6524, 0.4737, 0.9334], ["O", 0.6284, 0.5011, 0.78], ["O", 0.3385, 0.6857, 0.9643], ["O", 0.294, 0.0271, 0.7483], ["O", 0.6649, 0.7236, 0.6618], ["O", 0.7259, 0.0123, 0.7777], ["Ga", 0.3341, 0.137, 0.713], ["O", 0.6029, 0.364, 0.6752], ["Ca", 0.3541, 0.4895, 0.8735], ["O", 0.0264, 0.7223, 0.6686], ["O", 0.6198, 0.0161, 0.6678], ["O", 0.9329, 0.5313, 0.7832], ["O", 0.6702, 0.3357, 0.6138], ["Ga", 0.9472, 0.571, 0.9375], ["Ga", 0.3702, 0.688, 0.7401], ["Ca", 0.6682, 0.1645, 0.9374], ["O", 0.7675, 0.0501, 0.9109], ["Ga", 0.7862, 0.8389, 0.69], ["Ca", 0.1593, 0.6653, 0.8024], ["Ca", 0.4967, 0.667, 0.9342], ["O", 0.1934, 0.5769, 0.7193], ["Ga", 0.8278, 0.8587, 0.6313], ["O", 0.1255, 0.8542, 0.81], ["O", 0.9953, 0.0119, 0.9671], ["Ga", 0.6611, 0.3225, 0.7081], ["O", 0.0239, 0.3596, 0.6678], ["O", 0.8737, 0.6267, 0.9058], ["Ga", 0.1268, 0.2762, 0.7776], ["Ga", 0.8365, 0.9907, 0.9441], ["O", 0.6794, 0.8505, 0.6105], ["O", 0.1256, 0.6902, 0.8576], ["O", 0.7866, 0.9823, 0.7147], ["Ca", 0.6167, 0.8967, 0.8776], ["O", 0.3284, 0.1587, 0.6155], ["O", 0.36, 0.7459, 0.7763], ["O", 0.929, 0.9606, 0.665], ["Ga", 0.0251, 0.7837, 0.8423], ["Ca", 0.9992, 0.1089, 0.8835], ["Ga", 0.9239, 0.6555, 0.7008], ["Ca", 0.0142, 0.1723, 0.6933], ["Ga", 0.0965, 0.9423, 0.7392], ["O", 0.4901, 0.3099, 0.7275], ["O", 0.0129, 0.5044, 0.6138], ["O", 0.3006, 0.4074, 0.6823], ["O", 0.9999, 0.9979, 0.6123], ["O", 0.1515, 0.439, 0.7979], ["O", 0.4685, 0.5935, 0.7414], ["Ga", 0.8692, 0.7839, 0.8939], ["Ca", 0.5044, 0.0053, 0.7645], ["O", 0.3234, 0.6638, 0.6111], ["O", 0.8253, 0.6378, 0.8375], ["O", 0.0116, 0.9047, 0.8676], ["O", 0.6517, 0.3232, 0.9658], ["O", 0.0212, 0.1523, 0.8087], ["Ga", 0.034, 0.3228, 0.828], ["Ca", 0.8454, 0.6669, 0.7629], ["O", 0.0033, 0.2268, 0.7471], ["O", 0.8309, 0.2358, 0.827], ["O", 0.8391, 0.4744, 0.7175], ["O", 0.2673, 0.6768, 0.6633], ["Ca", 0.2468, 0.815, 0.6981], ["O", 0.8429, 0.6431, 0.9629], ["Ga", 0.86, 0.0278, 0.752], ["O", 0.1636, 0.8205, 0.6128], ["Ca", 0.4446, 0.5679, 0.7894], ["O", 0.6588, 0.1689, 0.7259], ["O", 0.4429, 0.4498, 0.9139], ["O", 0.9273, 0.9301, 0.9183], ["Ca", 0.71, 0.5238, 0.6403], ["O", 0.0052, 0.496, 0.9668], ["Ca", 0.5369, 0.1506, 0.6451], ["Ga", 0.2017, 0.505, 0.6835], ["Ga", 0.995, 0.33, 0.6299], ["O", 0.826, 0.3774, 0.9191], ["O", 0.4569, 0.8673, 0.7216], ["Ca", 0.14, 0.9617, 0.6461], ["O", 0.8439, 0.7048, 0.6126], ["O", 0.4884, 0.991, 0.965], ["O", 0.516, 0.508, 0.6133], ["O", 0.1621, 0.8332, 0.9658], ["Ca", 0.2534, 0.0757, 0.797], ["Ca", 0.3396, 0.3501, 0.6387], ["Ca", 0.9357, 0.4803, 0.8788], ["O", 0.1395, 0.085, 0.7125], ["Ca", 0.1498, 0.0016, 0.9347], ["O", 0.8429, 0.1796, 0.6132], ["Ca", 0.0288, 0.3466, 0.9349], ["Ga", 0.3214, 0.839, 0.9492], ["O", 0.1869, 0.354, 0.9663], ["Ga", 0.2364, 0.7301, 0.8914], ["O", 0.4946, 0.4994, 0.9655], ["O", 0.0945, 0.357, 0.8639], ["O", 0.5087, 0.195, 0.7903], ["O", 0.5032, 0.5803, 0.8349], ["O", 0.3068, 0.2983, 0.7783]]}, "structure_after_r2scan": {"lattice_angstrom": [[9.228, 5.328, 0.0], [-9.228, 5.328, 0.0], [0.0, 0.0, 47.401]], "sites_fractional": [["Si", 0.9992, 0.4999, 0.5769], ["Si", 0.1672, 0.8323, 0.5779], ["Si", 0.0046, 0.0038, 0.5773], ["Si", 0.1659, 0.3338, 0.578], ["Si", 0.3345, 0.6646, 0.5766], ["Si", 0.334, 0.1645, 0.5806], ["Si", 0.5033, 0.4999, 0.5791], ["Si", 0.6659, 0.8338, 0.5763], ["Si", 0.4974, 0.9951, 0.5791], ["Si", 0.666, 0.3316, 0.5799], ["Si", 0.8353, 0.6743, 0.5782], ["Si", 0.8308, 0.1645, 0.5783], ["C", 0.1663, 0.6657, 0.5645], ["C", 0.3324, 0.999, 0.5656], ["C", 0.1699, 0.1693, 0.5655], ["C", 0.3345, 0.498, 0.5651], ["C", 0.4995, 0.8318, 0.5642], ["C", 0.4998, 0.3313, 0.5659], ["C", 0.6671, 0.667, 0.5646], ["C", 0.8352, 0.0008, 0.5647], ["C", 0.665, 0.1648, 0.5656], ["C", 0.8331, 0.5027, 0.5663], ["C", 0.0029, 0.8358, 0.5647], ["C", 0.9986, 0.333, 0.5649], ["Si", 0.1665, 0.6667, 0.5247], ["Si", 0.3333, 0.0003, 0.5256], ["Si", 0.1679, 0.1673, 0.5254], ["Si", 0.3338, 0.4991, 0.5252], ["Si", 0.5, 0.8332, 0.5247], ["Si", 0.4995, 0.3323, 0.5259], ["Si", 0.6665, 0.6661, 0.525], ["Si", 0.8337, 0.0004, 0.5249], ["Si", 0.6659, 0.1662, 0.5256], ["Si", 0.8328, 0.5005, 0.5255], ["Si", 0.0006, 0.8337, 0.5249], ["Si", 0.9996, 0.3331, 0.5249], ["C", 0.1667, 0.5, 0.5119], ["C", 0.3333, 0.8333, 0.5119], ["C", 0.1667, 1.0, 0.5119], ["C", 0.3333, 0.3333, 0.5119], ["C", 0.5, 0.6667, 0.5119], ["C", 0.5, 0.1667, 0.5119], ["C", 0.6667, 0.5, 0.5119], ["C", 0.8333, 0.8333, 0.5119], ["C", 0.6667, 1.0, 0.5119], ["C", 0.8333, 0.3333, 0.5119], ["C", 0.0, 0.6667, 0.5119], ["C", 0.0, 0.1667, 0.5119], ["Si", 0.1667, 0.5, 0.4719], ["Si", 0.3333, 0.8333, 0.4719], ["Si", 0.1667, 1.0, 0.4719], ["Si", 0.3333, 0.3333, 0.4719], ["Si", 0.5, 0.6667, 0.4719], ["Si", 0.5, 0.1667, 0.4719], ["Si", 0.6667, 0.5, 0.4719], ["Si", 0.8333, 0.8333, 0.4719], ["Si", 0.6667, 1.0, 0.4719], ["Si", 0.8333, 0.3333, 0.4719], ["Si", 0.0, 0.6667, 0.4719], ["Si", 0.0, 0.1667, 0.4719], ["C", 0.1667, 0.6667, 0.4586], ["C", 0.3333, 0.0, 0.4586], ["C", 0.1667, 0.1667, 0.4586], ["C", 0.3333, 0.5, 0.4586], ["C", 0.5, 0.8333, 0.4586], ["C", 0.5, 0.3333, 0.4586], ["C", 0.6667, 0.6667, 0.4586], ["C", 0.8333, 0.0, 0.4586], ["C", 0.6667, 0.1667, 0.4586], ["C", 0.8333, 0.5, 0.4586], ["C", 0.0, 0.8333, 0.4586], ["C", 0.0, 0.3333, 0.4586], ["Si", 0.1667, 0.6667, 0.4188], ["Si", 0.3333, 0.0, 0.4188], ["Si", 0.1667, 0.1667, 0.4188], ["Si", 0.3333, 0.5, 0.4188], ["Si", 0.5, 0.8333, 0.4188], ["Si", 0.5, 0.3333, 0.4188], ["Si", 0.6667, 0.6667, 0.4188], ["Si", 0.8333, 0.0, 0.4188], ["Si", 0.6667, 0.1667, 0.4188], ["Si", 0.8333, 0.5, 0.4188], ["Si", 0.0, 0.8333, 0.4188], ["Si", 0.0, 0.3333, 0.4188], ["C", 1.0, 0.5, 0.4056], ["C", 0.1667, 0.8333, 0.4056], ["C", 0.0, 0.0, 0.4056], ["C", 0.1667, 0.3333, 0.4056], ["C", 0.3333, 0.6667, 0.4056], ["C", 0.3333, 0.1667, 0.4056], ["C", 0.5, 0.5, 0.4056], ["C", 0.6667, 0.8333, 0.4056], ["C", 0.5, 1.0, 0.4056], ["C", 0.6667, 0.3333, 0.4056], ["C", 0.8333, 0.6667, 0.4056], ["C", 0.8333, 0.1667, 0.4056], ["Si", 1.0, 0.5, 0.3657], ["Si", 0.1667, 0.8333, 0.3657], ["Si", 0.0, 0.0, 0.3657], ["Si", 0.1667, 0.3333, 0.3657], ["Si", 0.3333, 0.6667, 0.3657], ["Si", 0.3333, 0.1667, 0.3657], ["Si", 0.5, 0.5, 0.3657], ["Si", 0.6667, 0.8333, 0.3657], ["Si", 0.5, 1.0, 0.3657], ["Si", 0.6667, 0.3333, 0.3657], ["Si", 0.8333, 0.6667, 0.3657], ["Si", 0.8333, 0.1667, 0.3657], ["C", 0.1667, 0.6667, 0.3524], ["C", 0.3333, 0.0, 0.3524], ["C", 0.1667, 0.1667, 0.3524], ["C", 0.3333, 0.5, 0.3524], ["C", 0.5, 0.8333, 0.3524], ["C", 0.5, 0.3333, 0.3524], ["C", 0.6667, 0.6667, 0.3524], ["C", 0.8333, 0.0, 0.3524], ["C", 0.6667, 0.1667, 0.3524], ["C", 0.8333, 0.5, 0.3524], ["C", 0.0, 0.8333, 0.3524], ["C", 0.0, 0.3333, 0.3524], ["H", 0.1667, 0.6667, 0.3298], ["H", 0.3333, 0.0, 0.3298], ["H", 0.1667, 0.1667, 0.3298], ["H", 0.3333, 0.5, 0.3298], ["H", 0.5, 0.8333, 0.3298], ["H", 0.5, 0.3333, 0.3298], ["H", 0.6667, 0.6667, 0.3298], ["H", 0.8333, 0.0, 0.3298], ["H", 0.6667, 0.1667, 0.3298], ["H", 0.8333, 0.5, 0.3298], ["H", 0.0, 0.8333, 0.3298], ["H", 0.0, 0.3333, 0.3298], ["Si", 0.9984, 0.4984, 0.0008], ["Si", 0.1627, 0.8329, 0.0009], ["Si", 0.9985, 0.0019, 0.0011], ["Si", 0.1694, 0.3364, 0.0007], ["Si", 0.3323, 0.668, 0.9998], ["Si", 0.3323, 0.1703, 0.9988], ["Si", 0.4991, 0.4999, 0.0001], ["Si", 0.6678, 0.8329, 0.9993], ["Si", 0.498, 0.9986, 0.0001], ["Si", 0.6628, 0.3309, 0.9996], ["Si", 0.8345, 0.6605, 0.9977], ["Si", 0.8347, 0.1648, 0.0001], ["C", 0.166, 0.6672, 0.0133], ["C", 0.332, 0.0017, 0.0125], ["C", 0.1671, 0.168, 0.0135], ["C", 0.3345, 0.5035, 0.0134], ["C", 0.5004, 0.8328, 0.0128], ["C", 0.498, 0.3332, 0.0132], ["C", 0.669, 0.6663, 0.0117], ["C", 0.8311, 0.9986, 0.0138], ["C", 0.6663, 0.1648, 0.0125], ["C", 0.8315, 0.4971, 0.0133], ["C", 0.9967, 0.8316, 0.0126], ["C", 0.0002, 0.3323, 0.0132], ["Si", 0.1667, 0.6667, 0.0531], ["Si", 0.3331, 0.0009, 0.0528], ["Si", 0.1672, 0.1671, 0.0531], ["Si", 0.3337, 0.501, 0.0531], ["Si", 0.5003, 0.8331, 0.0529], ["Si", 0.4993, 0.3331, 0.0529], ["Si", 0.6676, 0.6666, 0.0524], ["Si", 0.8325, 0.9995, 0.0533], ["Si", 0.6666, 0.1662, 0.0528], ["Si", 0.8326, 0.4996, 0.0529], ["Si", 0.9988, 0.8323, 0.0528], ["Si", 0.9998, 0.3328, 0.0531], ["C", 0.1667, 0.5, 0.0663], ["C", 0.3333, 0.8333, 0.0663], ["C", 0.1667, 1.0, 0.0663], ["C", 0.3333, 0.3333, 0.0663], ["C", 0.5, 0.6667, 0.0663], ["C", 0.5, 0.1667, 0.0663], ["C", 0.6667, 0.5, 0.0663], ["C", 0.8333, 0.8333, 0.0663], ["C", 0.6667, 1.0, 0.0663], ["C", 0.8333, 0.3333, 0.0663], ["C", 0.0, 0.6667, 0.0663], ["C", 0.0, 0.1667, 0.0663], ["Si", 0.1667, 0.5, 0.1062], ["Si", 0.3333, 0.8333, 0.1062], ["Si", 0.1667, 1.0, 0.1062], ["Si", 0.3333, 0.3333, 0.1062], ["Si", 0.5, 0.6667, 0.1062], ["Si", 0.5, 0.1667, 0.1062], ["Si", 0.6667, 0.5, 0.1062], ["Si", 0.8333, 0.8333, 0.1062], ["Si", 0.6667, 1.0, 0.1062], ["Si", 0.8333, 0.3333, 0.1062], ["Si", 0.0, 0.6667, 0.1062], ["Si", 0.0, 0.1667, 0.1062], ["C", 0.1667, 0.6667, 0.1195], ["C", 0.3333, 0.0, 0.1195], ["C", 0.1667, 0.1667, 0.1195], ["C", 0.3333, 0.5, 0.1195], ["C", 0.5, 0.8333, 0.1195], ["C", 0.5, 0.3333, 0.1195], ["C", 0.6667, 0.6667, 0.1195], ["C", 0.8333, 0.0, 0.1195], ["C", 0.6667, 0.1667, 0.1195], ["C", 0.8333, 0.5, 0.1195], ["C", 0.0, 0.8333, 0.1195], ["C", 0.0, 0.3333, 0.1195], ["Si", 0.1667, 0.6667, 0.1594], ["Si", 0.3333, 0.0, 0.1594], ["Si", 0.1667, 0.1667, 0.1594], ["Si", 0.3333, 0.5, 0.1594], ["Si", 0.5, 0.8333, 0.1594], ["Si", 0.5, 0.3333, 0.1594], ["Si", 0.6667, 0.6667, 0.1594], ["Si", 0.8333, 0.0, 0.1594], ["Si", 0.6667, 0.1667, 0.1594], ["Si", 0.8333, 0.5, 0.1594], ["Si", 0.0, 0.8333, 0.1594], ["Si", 0.0, 0.3333, 0.1594], ["C", 1.0, 0.5, 0.1725], ["C", 0.1667, 0.8333, 0.1725], ["C", 0.0, 0.0, 0.1725], ["C", 0.1667, 0.3333, 0.1725], ["C", 0.3333, 0.6667, 0.1725], ["C", 0.3333, 0.1667, 0.1725], ["C", 0.5, 0.5, 0.1725], ["C", 0.6667, 0.8333, 0.1725], ["C", 0.5, 1.0, 0.1725], ["C", 0.6667, 0.3333, 0.1725], ["C", 0.8333, 0.6667, 0.1725], ["C", 0.8333, 0.1667, 0.1725], ["Si", 1.0, 0.5, 0.2125], ["Si", 0.1667, 0.8333, 0.2125], ["Si", 0.0, 0.0, 0.2125], ["Si", 0.1667, 0.3333, 0.2125], ["Si", 0.3333, 0.6667, 0.2125], ["Si", 0.3333, 0.1667, 0.2125], ["Si", 0.5, 0.5, 0.2125], ["Si", 0.6667, 0.8333, 0.2125], ["Si", 0.5, 1.0, 0.2125], ["Si", 0.6667, 0.3333, 0.2125], ["Si", 0.8333, 0.6667, 0.2125], ["Si", 0.8333, 0.1667, 0.2125], ["C", 0.1667, 0.6667, 0.2258], ["C", 0.3333, 0.0, 0.2258], ["C", 0.1667, 0.1667, 0.2258], ["C", 0.3333, 0.5, 0.2258], ["C", 0.5, 0.8333, 0.2258], ["C", 0.5, 0.3333, 0.2258], ["C", 0.6667, 0.6667, 0.2258], ["C", 0.8333, 0.0, 0.2258], ["C", 0.6667, 0.1667, 0.2258], ["C", 0.8333, 0.5, 0.2258], ["C", 0.0, 0.8333, 0.2258], ["C", 0.0, 0.3333, 0.2258], ["H", 0.1667, 0.6667, 0.2484], ["H", 0.3333, 0.0, 0.2484], ["H", 0.1667, 0.1667, 0.2484], ["H", 0.3333, 0.5, 0.2484], ["H", 0.5, 0.8333, 0.2484], ["H", 0.5, 0.3333, 0.2484], ["H", 0.6667, 0.6667, 0.2484], ["H", 0.8333, 0.0, 0.2484], ["H", 0.6667, 0.1667, 0.2484], ["H", 0.8333, 0.5, 0.2484], ["H", 0.0, 0.8333, 0.2484], ["H", 0.0, 0.3333, 0.2484], ["O", 0.0973, 0.5772, 0.9141], ["Ga", 0.1723, 0.6628, 0.6283], ["Ga", 0.7841, 0.0328, 0.8121], ["Ga", 0.5987, 0.9932, 0.7046], ["Ca", 0.4962, 0.5062, 0.7041], ["O", 0.4872, 0.9771, 0.6127], ["O", 0.6708, 0.7199, 0.8843], ["O", 0.7059, 0.8803, 0.8363], ["Ga", 0.4635, 0.3051, 0.7674], ["O", 0.386, 0.702, 0.8901], ["O", 0.1547, 0.3345, 0.6133], ["Ca", 0.9581, 0.4273, 0.745], ["O", 0.1553, 0.2201, 0.9159], ["O", 0.297, 0.8918, 0.9135], ["Ga", 0.663, 0.6818, 0.8451], ["Ca", 0.5014, 0.8089, 0.6426], ["Ca", 0.7031, 0.3566, 0.8076], ["O", 0.0192, 0.7257, 0.7347], ["O", 0.8398, 0.1557, 0.9649], ["Ga", 0.3086, 0.3246, 0.9425], ["O", 0.94, 0.9261, 0.7635], ["O", 0.6726, 0.8371, 0.9639], ["O", 0.7584, 0.6909, 0.7148], ["O", 0.3234, 0.1776, 0.9635], ["O", 0.318, 0.0275, 0.6807], ["Ca", 0.6458, 0.4694, 0.9342], ["O", 0.606, 0.4751, 0.7817], ["O", 0.3359, 0.6832, 0.9642], ["O", 0.2594, 0.9975, 0.7464], ["O", 0.5926, 0.6897, 0.6696], ["O", 0.7024, 0.9944, 0.7769], ["Ga", 0.3041, 0.1143, 0.7126], ["O", 0.5702, 0.3487, 0.6746], ["Ca", 0.3273, 0.4714, 0.8757], ["O", 0.0014, 0.7164, 0.6733], ["O", 0.6092, 0.0159, 0.668], ["O", 0.9089, 0.4959, 0.7858], ["O", 0.6696, 0.3345, 0.6141], ["Ga", 0.9402, 0.5666, 0.9377], ["Ga", 0.3456, 0.6655, 0.7408], ["Ca", 0.6646, 0.1598, 0.9381], ["O", 0.7608, 0.0413, 0.9114], ["Ga", 0.7473, 0.8161, 0.69], ["Ca", 0.1363, 0.6401, 0.8035], ["Ca", 0.4935, 0.6637, 0.9345], ["O", 0.1708, 0.5599, 0.719], ["Ga", 0.833, 0.866, 0.6275], ["O", 0.0736, 0.8151, 0.8061], ["O", 0.9932, 0.0101, 0.9671], ["Ga", 0.6265, 0.3006, 0.7072], ["O", 0.0023, 0.3474, 0.6672], ["O", 0.8647, 0.6196, 0.9054], ["Ga", 0.1032, 0.2586, 0.7785], ["Ga", 0.8328, 0.9855, 0.9448], ["O", 0.6704, 0.8405, 0.6111], ["O", 0.1108, 0.686, 0.8572], ["O", 0.7667, 0.9726, 0.7143], ["Ca", 0.6046, 0.8895, 0.8784], ["O", 0.3279, 0.157, 0.6154], ["O", 0.3328, 0.7282, 0.7765], ["O", 0.8903, 0.9306, 0.6639], ["Ga", 0.9985, 0.7669, 0.8415], ["Ca", 0.9868, 0.1, 0.8846], ["Ga", 0.8904, 0.6367, 0.704], ["Ca", 0.9878, 0.1528, 0.6905], ["Ga", 0.0598, 0.9138, 0.7374], ["O", 0.4574, 0.287, 0.7278], ["O", 0.0092, 0.4991, 0.6133], ["O", 0.2684, 0.3813, 0.6827], ["O", 0.0069, 0.0019, 0.6122], ["O", 0.1358, 0.4192, 0.8007], ["O", 0.4307, 0.5593, 0.7443], ["Ga", 0.8595, 0.7769, 0.894], ["Ca", 0.4767, 0.9813, 0.7636], ["O", 0.3255, 0.6604, 0.611], ["O", 0.7996, 0.6274, 0.8352], ["O", 0.9937, 0.8948, 0.8662], ["O", 0.6492, 0.3205, 0.9658], ["O", 0.9946, 0.1322, 0.8097], ["Ga", 0.0053, 0.2995, 0.8287], ["Ca", 0.8456, 0.6636, 0.775], ["O", 0.9813, 0.2159, 0.7482], ["O", 0.8014, 0.209, 0.827], ["O", 0.807, 0.4475, 0.716], ["O", 0.2447, 0.6641, 0.6634], ["Ca", 0.2163, 0.7908, 0.6999], ["O", 0.8387, 0.6403, 0.9628], ["Ga", 0.8397, 0.0161, 0.7512], ["O", 0.1588, 0.8142, 0.6133], ["Ca", 0.4156, 0.5401, 0.7916], ["O", 0.6222, 0.1476, 0.7261], ["O", 0.4353, 0.4433, 0.9141], ["O", 0.9228, 0.923, 0.9186], ["Ca", 0.6986, 0.5168, 0.6407], ["O", 0.0021, 0.4942, 0.9666], ["Ca", 0.5224, 0.1437, 0.6436], ["Ga", 0.18, 0.4893, 0.6829], ["Ga", 0.9876, 0.3238, 0.629], ["O", 0.8205, 0.3721, 0.9197], ["O", 0.4357, 0.8437, 0.7216], ["Ca", 0.1238, 0.9409, 0.6479], ["O", 0.8391, 0.7012, 0.6131], ["O", 0.4853, 0.9883, 0.965], ["O", 0.5115, 0.502, 0.6133], ["O", 0.1605, 0.8318, 0.9658], ["Ca", 0.2158, 0.0405, 0.7934], ["Ca", 0.3361, 0.3442, 0.6394], ["Ca", 0.9264, 0.4694, 0.8794], ["O", 0.1061, 0.0553, 0.7103], ["Ca", 0.146, 0.998, 0.9354], ["O", 0.8383, 0.1698, 0.613], ["Ca", 0.0224, 0.3421, 0.9357], ["Ga", 0.3188, 0.8365, 0.9493], ["O", 0.1826, 0.3509, 0.9663], ["Ga", 0.2256, 0.7255, 0.8911], ["O", 0.491, 0.4971, 0.9656], ["O", 0.0638, 0.3418, 0.8648], ["O", 0.4751, 0.1656, 0.7892], ["O", 0.4753, 0.5566, 0.8373], ["O", 0.2798, 0.2728, 0.7798]]}, "definitions": "The barrier for holes is the channel's valence edge less the insulator's, and that for electrons is the insulator's conduction edge less the channel's. By our own rule, the glass's valence edge passes over one filled level for every 20 anions, which in oxides usually puts it 0.2 to 0.7 eV under the highest, and with nitrogen can put it further. Its conduction edge passes over up to as many empty levels that are spread over fewer than ten atoms.", "run_times": ["r²SCAN and HSE06 on the channel's crystal (8 atoms): 8 s on 16 vCPUs (Intel Xeon).", "melt, quench and vibrations of the glass with PET-MAD, 6 runs (117 atoms): 2,626 to 3,286 s each on 4 vCPUs (AMD EPYC).", "r²SCAN relaxation of the glass in the DFT code, 6 runs (117 atoms): 103 to 549 s each on 16 vCPUs (AMD EPYC, Intel Xeon).", "levels of the glass in the DFT code, once with HSE06 and twice with dielectric-dependent PBE0, 6 runs (117 atoms): 407 to 944 s each on 16 vCPUs (AMD EPYC, Intel Xeon).", "melt and quench of the insulator on the channel with PET-MAD, 10 runs (288 atoms): 777 to 1,536 s each on 16 vCPUs (AMD EPYC, Intel Xeon).", "r²SCAN relaxation of the stack in the DFT code, 10 runs (384 atoms): 217 to 738 s each on 16 vCPUs (AMD EPYC, Intel Xeon)."]}